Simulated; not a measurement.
{"formula": "Cu2CdGeSe3S", "space_group": "Cm", "property": "Pockels effect", "method": {"name": "r²SCAN perturbation theory for χ⁽²⁾, the Raman tensors, the Born charges and the vibrations at Γ, in a clamped cell at 0 K and at low optical frequency", "program": "The DFT code, with our own scripts for combining those by Veithen, Gonze and Ghosez's formula", "known_error": "The error of these figures isn't known, since our tests against measurement counted no such run."}, "notes": ["Copper's filled 3d levels lie too high in r²SCAN, which often makes the gap far too narrow, so the electrons' response may be several times too large.", "The remaining notes are on the crystal's structure and ground state.", "r²SCAN puts Cu's and Ag's filled d levels too high, so such a compound's gap is typically 0.6 to 1.1 eV too narrow, and can close."], "caution": "Some of these results are doubtful; see the notes after them.", "values": {"largest_r_pm_per_V": null, "largest_n3r_pm_per_V": null, "largest_n3r_over_the_permittivity_along_the_field_pm_per_V": null}, "structure": {"cell": {"a": 8.054, "b": 8.074, "c": 6.76, "beta": 126.05}, "sites": [["Cu", "4b", 0, 0.2356, 0], ["Cd", "2a", 0.4869, 0, 0.4781], ["Ge", "2a", 0.9993, 0, 0.4831], ["Se", "2a", 0.6307, 0, 0.2102], ["Se", "4b", 0.1311, 0.2315, 0.757], ["S", "2a", 0.0929, 0, 0.2239]], "relaxed_in": "r²SCAN", "starting_structure": "a calculated one from the Open Quantum Materials Database"}, "ground_state": {"method": "r²SCAN", "program": "dft", "energy_above_hull_meV_per_atom": 9, "magnetic_order": "none"}, "notes_on_the_results": {"notes": ["This run failed a check, so its figures are only in these notes, as calculated, and aren't given as values. In r²SCAN the least direct gap is only 0.30 eV, under our limit of 0.7 eV, below which a response of third order depends strongly on the gap, and may not be converged.", "The electrons' response keeps r²SCAN's own gap, which is about 0.3 eV on its k-mesh, though a mesh can miss the band edges. The cell is clamped, as above its acoustic resonances, so the part that a piezoelectric strain adds is left out.", "r in pm/V, with its electrons' and its ions' parts in brackets, and x along a, y along b and z normal to both: r₄₂ = −9.88 (−9.25, −0.63), r₂₃ = −9.83 (−10.2, +0.33), r₁₃ = +9.29 (+8.83, +0.46), r₅₁ = +8.81 (+7.89, +0.92), r₃₃ = +3.47 (+3.51, −0.03), r₃₁ = +1.37 (+0.96, +0.41), and the other independent entries are smaller.", "The largest coefficient for any polarisation of the light and direction of the field is 11.7 pm/V, for light polarised at θ = 49° from z and φ = 0° from x, and a field at θ = 47° from z and φ = 0° from x. The clamped permittivity along that field is 13.8.", "Of that coefficient, taken as positive, the electrons give +10.6 pm/V and the ions +1.18. The ions' largest parts come from the vibrations at 176 cm⁻¹ (+1.42 pm/V, with its kinetic energy 74% on Se and 19% on Cu), 183 cm⁻¹ (+0.63 pm/V, with 63% on Se and 33% on Cu) and 212 cm⁻¹ (−0.49 pm/V, with 66% on Se and 23% on Ge).", "The electrons' refractive index n at low frequency is 3.206 for light polarised at θ = 81° from z and φ = 180° from x; 3.252 along b; 3.413 at θ = 9° from z and φ = 0° from x (x lies along a, and z is normal to a and b). A field E changes the refractive index n by −n³rE/2.", "The product n³r reaches 434 pm/V, for about the same light and field as r.", "The ratio of n³r to the clamped permittivity along the field reaches 31.6 pm/V, for about the same light and field as r."]}, "run_times": {"this_property": ["r²SCAN DFPT Raman tensors and χ⁽²⁾ with their ground state (8 atoms, 4×4×4 k-mesh, 448-point k-mesh for the density and further k-points of its own for the field's response): 45 min on 16 vCPUs (AMD EPYC).", "r²SCAN DFPT Γ-point phonons, permittivity and Born charges with their ground state (8 atoms, 245 k-points, 1,215-point k-mesh for the density and further k-points of its own for the field's response): 3.2 min on 16 vCPUs (AMD EPYC).", "Together these used 13 vCPU-hours."]}}